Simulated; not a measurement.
{"formula": "CaLaNi6Pd2B2", "space_group": "P6/mmm", "property": "electric field gradients and quadrupole couplings", "method": {"name": "r²SCAN", "program": "our DFT code", "known_error": "In our tests on 74 crystals, 83 quadrupole couplings of various elements lay typically 10% from the measured ones, and within 25% four times in five, though small ones can be far off."}, "notes": ["The gradients are for atoms at rest. Vzz is the tensor's principal value of largest size. A coupling is the size of eQVzz/h, for the isotope's tabulated quadrupole moment Q (Stone, IAEA, INDC(NDS)-0833, 2021).", "The gradient at Pd is what is left of large parts that cancel. In our repeats of gradients over 0.3 × 10²¹ V/m² that passed our other checks, our DFT code's and VASP's sizes differed by over a quarter at 3 of 36 sites of Pd and 12 of 55 of Pt.", "The gradient at Ni is less sure than the known error says. In our repeats of gradients over 0.3 × 10²¹ V/m² that passed our other checks, our DFT code's and VASP's sizes differed by over a quarter at 17 of 48 sites of Ni and 12 of 44 of Ir, against 4% of all others."], "caution": "Some of these results are doubtful; see the notes after them.", "values": {"sites": {"Ca": {"Vzz_1e21_V_per_m2": 4.11, "asymmetry": 0.0, "isotope": "43Ca", "quadrupole_coupling_size_MHz": 4.06, "highest_NQR_line_MHz": 0.869}, "La": {"Vzz_1e21_V_per_m2": 25.5, "asymmetry": 0.0, "isotope": "139La", "quadrupole_coupling_size_MHz": 127, "highest_NQR_line_MHz": 27.2}, "Ni": {"Vzz_1e21_V_per_m2": 3.11, "asymmetry": 0.99, "isotope": "61Ni", "quadrupole_coupling_size_MHz": 12.2, "highest_NQR_line_MHz": 7.02}, "Pd": {"Vzz_1e21_V_per_m2": -5.35, "asymmetry": 0.0, "isotope": "105Pd", "quadrupole_coupling_size_MHz": 85.4, "highest_NQR_line_MHz": 25.6}, "B": {"Vzz_1e21_V_per_m2": -0.48, "asymmetry": 0.0, "Vzz_axis": "along c", "isotope": "11B", "quadrupole_coupling_size_MHz": 0.469, "highest_NQR_line_MHz": 0.234}}}, "structure": {"cell": {"a": 5.125, "c": 7.104}, "sites": [["Ca", "1a", 0, 0, 0], ["La", "1b", 0, 0, 0.5], ["Ni", "6i", 0.5, 0, 0.3054], ["Pd", "2c", "1/3", "2/3", 0], ["B", "2d", "1/3", "2/3", 0.5]], "relaxed_in": "r²SCAN", "starting_structure": "a calculated one from the Open Quantum Materials Database"}, "ground_state": {"method": "r²SCAN", "program": "our DFT code", "energy_above_hull_meV_per_atom": 42, "magnetic_order": "none"}, "notes_on_the_results": {"notes": ["By Löwdin's projections, B's p orbital along the axis of Vzz holds 1.02 electrons, and the two across it 0.88 each on average. These counts move charge from anions to cations, so they compare only between sites with like neighbours, and to about 0.03 electron. In our tests an imbalance of under 0.2 electron followed the gradient poorly.", "At Ca, La, Ni and Pd, a coarser mesh of k-points may change the gradient by up to a quarter, or by 0.04 × 10²¹ V/m² where it is small.", "Where the asymmetry is near 1, Vzz's sign and axis say little."]}, "run_times": {"this_property": ["Our DFT code, r²SCAN single point with electric field gradients (12 atoms, 1,323 k-points): 12 s on 16 vCPUs (AMD EPYC).", "Our DFT code, r²SCAN single point with electric field gradients (12 atoms, 700 k-points): 31 s on 4 vCPUs (Intel Xeon).", "Our DFT code, r²SCAN single point (12 atoms, 700 k-points): 69 s on 4 vCPUs (Intel Xeon).", "Together these used 9.9 vCPU-minutes."]}}